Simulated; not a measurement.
{"formula": "Fe4O5", "space_group": "Cmc2_1", "property": "the elastic constants, and the bulk, shear and Young's moduli", "method": {"name": "small strains, starting from the crystal as relaxed in AM05", "program": "VASP 6.6.1", "run_in": "AM05", "as_run": ["VASP strained the relaxed crystal, in AM05."], "in_general": "The cell is strained slightly along each independent direction, its atoms are relaxed, and the elastic constants are read from the stresses, in the ground state's own method and magnetic order. The moduli are Hill's means for a dense polycrystal at 0 K. They say how a perfect crystal gives at first, and nothing of when it yields or breaks. Our DFT code, VASP or ABINIT gives the forces and stresses, and our own scripts fit the constants to them. Outside our DFT code they also relax the atoms, and they correct VASP's stress for its cutoff.", "caveats": ["The ground state's runs didn't search the filling of the open d or f shell, so a state of lower energy, perhaps with a gap, may have been missed."]}, "notes": ["VASP strained the relaxed crystal, in AM05."], "structure": {"cell": {"a": 2.768, "b": 9.826, "c": 12.514}, "sites": [["Fe", "4a", 0, 0.004, 0], ["Fe", "4a", 0, 0.237, 0.1302], ["Fe", "4a", 0, 0.2507, 0.8722], ["Fe", "4a", 0, 0.4917, 0.2507], ["O", "4a", 0, 0.1278, 0.3006], ["O", "4a", 0, 0.1536, 0.7157], ["O", "4a", 0, 0.3472, 0.0023], ["O", "4a", 0, 0.4002, 0.4001], ["O", "4a", 0, 0.4179, 0.6133]], "relaxed_in": "AM05", "starting_structure": "a measured one from the Crystallography Open Database"}, "values": {"bulk_modulus_in_GPa": null, "shear_modulus_in_GPa": null, "Young's_modulus_in_GPa": null}, "notes_on_the_results": {"notes": ["Stiffness: no result. A strained cell's calculation didn't finish."]}, "run_times": {"this_calculation": ["The learned potential PET-OMat, finite-difference Hessian to precondition DFT's relaxation, 5 runs (18 atoms): 16 to 18 s each on 4 vCPUs (AMD EPYC), summing to 84 s.", "VASP, AM05 relaxation in a fixed cell for the elastic constants, unfinished (18 atoms, 2,205 k-points, spin-polarised): 5.0 h on 32 vCPUs (AMD EPYC).", "Together these used 160 vCPU-hours."]}}